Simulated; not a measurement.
{"formula": "BaGeB2Se6", "space_group": "P1", "property": "large polarons", "method": {"name": "r²SCAN, by Fröhlich's model and Feynman's solution of it, from the band masses, the Born charges and the vibrations at Γ", "program": "dft", "known_error": "In our tests on six simple semiconductors and halides, the electrons' coupling lay within 20% of the value that follows from measurements in five (listed by Devreese, arXiv:cond-mat/0004497) and was half of it in CuCl (whose measured phonon we took from memory), and holes, edges of d or f bands and compounds of Pb, Bi or Po weren't tested."}, "notes": ["Spin–orbit coupling is left out. Where an edge is made of the levels of Se, other than s levels, it can change that carrier's mass severalfold, and the other values change with the mass.", "Masses are in electron masses, at the polar phonons' energy from each band edge, and α is the Fröhlich coupling. The model leaves out short-range forces, which can trap a carrier whatever its α.", "Here k is in the reciprocal vectors of the cell that is given.", "The remaining notes are on the crystal's structure and ground state.", "The gap in r²SCAN is typically 20 to 30% too narrow, by our tests."], "caution": "Some of these results are doubtful; see the notes after them.", "structure": {"cell": {"a": 6.151, "b": 6.289, "c": 6.422, "alpha": 102.78, "beta": 98.16, "gamma": 100.88}, "sites": [["Ba", "1a", 0, 0, 0], ["Ge", "1a", 0.4555, 0.2016, 0.5928], ["B", "1a", 0.185, 0.6051, 0.4301], ["B", "1a", 0.6118, 0.4665, 0.1904], ["Se", "1a", 0.1144, 0.3165, 0.5376], ["Se", "1a", 0.3106, 0.565, 0.1492], ["Se", "1a", 0.3901, 0.8558, 0.6922], ["Se", "1a", 0.5648, 0.1526, 0.2479], ["Se", "1a", 0.7351, 0.4302, 0.8992], ["Se", "1a", 0.8817, 0.7108, 0.3939]], "relaxed_in": "r²SCAN", "starting_structure": "a guess, made by putting other elements into another crystal's structure, and relaxing or resizing it with learned potentials"}, "values": {"electron_frohlich_coupling": null, "electron_polaron_binding_meV": null, "electron_polaron_mass_m_e": null, "hole_frohlich_coupling": null, "hole_polaron_binding_meV": null, "hole_polaron_mass_m_e": null, "mean_longitudinal_polar_phonon_meV": 17}, "ground_state": {"method": "r²SCAN", "program": "dft", "energy_above_hull_meV_per_atom": 0, "magnetic_order": "none"}, "notes_on_the_results": {"notes": ["ε∞ is 6.81 and ε₀ is 11.7, and 1/ε∞ − 1/ε₀, as a mean over directions, is 0.0609. The longitudinal polar modes that screen most lie between 9 and 67 meV. One mean stands for them only roughly.", "Electrons, at a point near k = (0.35, −0.52, 0.42): the conductivity mass is 1.3, and α uses ⟨√m⟩² = 1.5. Summed over the polar modes, α is 2.20, and with a mean phonon of 17 meV the length √(ħ/2mω) is 12.2 Å. The polaron is bound by 39.5 meV, and its mass is 2.2. With the band's anisotropy, the coupling is taken to add to the polaron's mass as α = 2.59 would in a round band. By direction and band, the masses run from about 0.71 to 4.2 or more, so one mass stands for them only roughly. None of these numbers for the electrons counts as a value, since in r²SCAN another valley at the zone-boundary point k = (0, 0.5, 0), or a flat stretch of the band, lies within 0.05 eV of their edge, and the model leaves that out.", "Holes, at Γ: the conductivity mass is 0.59, and α uses ⟨√m⟩² = 0.88. Summed over the polar modes, α is 1.68, and with a mean phonon of 18 meV the length √(ħ/2mω) is 15.7 Å. The polaron is bound by 30.3 meV, and its mass is 0.98. With the band's anisotropy, the coupling is taken to add to the polaron's mass as α = 2.50 would in a round band. By direction and band, the masses run from about 0.23 to 4.2 or more, so one mass stands for them only roughly. None of these numbers for the holes counts as a value, since in r²SCAN another valley at a point near k = (0.29, 0.24, 0.25), or a flat stretch of the band, lies within 0.05 eV of their edge, and the model leaves that out."]}, "run_times": {"this_property": ["r²SCAN DFPT Γ-point phonons, permittivity and Born charges with their ground state (10 atoms, 80 k-points, further k-points of its own for the field's response): 66 s on 16 vCPUs (AMD EPYC).", "r²SCAN single point with band energies, 2 runs (10 atoms, 48 k-points): 16 s (bands at 189 k-points) and 23 s (bands at 393 k-points) on 16 vCPUs (AMD EPYC).", "r²SCAN single point with band energies, 6 runs (10 atoms, 48 k-points): from 14 s (bands at 1 k-point) to 30 s (bands at 44 k-points) on 4 vCPUs, summing to 1.9 min.", "Together these used 36 vCPU-minutes."]}}